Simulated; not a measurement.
{"material": "HfNi₂Si₂ on c-BN(001)", "family": "contacts to nitride semiconductors", "design": {"semiconductor": "c-BN", "face": "(001)", "contact": "HfNi2Si2"}, "name": "HfNi₂Si₂ on c-BN(001)", "semiconductor": "c-BN", "semiconductor_face": "(001)", "contact": "HfNi2Si2", "contact_structure": "relaxed from COD 1539240", "contact_space_group": "I4/mmm", "spin": "none, so any magnetic order is left out", "terminating_element": null, "segregated_element": null, "method": "Periodic cells of alternating semiconductor and contact, each with two interfaces and its own orientation of the contact, which takes the strain. The learned potential PET-MAD chose each cell's endings and arrangement. Our DFT code then relaxed all but the semiconductor's middle in r²SCAN (PAW, 480 eV). A barrier joins r²SCAN's Fermi level to the bulk's HSE06 band edges through the electrostatic potential in that middle, with spin–orbit coupling in the valence edge. It and the interface energy are means of the cell's two interfaces. The interface energy is against the bulk semiconductor and the strained contact, whose strain energy is the learned potential's, at the chemical potentials given, which are in the middle of any range that is left free, and against the pure element for any added atoms. That with no reservoir has each cell at the potentials that favour it least, of those that the two crystals allow. A relaxation has settled once its forces are under 0.12 eV/Å and the next step promises under 0.03 eV, or once they are under 0.35 eV/Å and two steps have gained under 0.03 eV.", "check_against_measurements": {"summary": "This method failed its comparison with measurements on such contacts. Against published electron barriers of 13 contacts on GaN and AlN, it was 1.16 eV off (root mean square), though studies of n-type and p-type layers differ by more than that among themselves. Within one study, the difference between two contacts was 1.00 eV off, which is worse than the 0.42 eV of predicting none. AlGaN₂, BN, most compounds and interface energies are unchecked. That comparison came before the search was made to favour stoichiometric faces, and a rerun of most of its cases was still worse than predicting none. The calculated gaps of GaN and AlN are 3.15 and 5.61 eV, against a measured 3.43 (Liu et al., MRS Proceedings) and 6.02 (Physical Review B 82, 075208, 2010). So these values are this method's, and aren't known to be a real contact's.", "properties": {}}, "notes": ["with one cell, the barrier is that of the arrangement found, and another search could give a different one", "every interface is clean and at 0 K; the search lets the outer 3 to 4 Å of each crystal mix, which for a reactive metal can take up most or all of the contact, as that may be only 11 Å thick", "the search is short and can miss the lowest arrangement, and the barriers have no image lowering or band bending", "the k-mesh is shifted to leave out the zone's centre, so states at a band's very edge aren't sampled; a negative barrier means that the Fermi level lies in the band, and its size is rough", "VASP supplied the band edges' small steps from the k-mesh to the true extrema, and the spin–orbit shift", "in choosing the cells, any more or less N than a stoichiometric face has was priced at whichever end of the semiconductor's range of chemical potentials favours it least"], "electron_barrier_eV": 2.8, "hole_barrier_eV": 2.99, "hse06_band_gap_eV": 5.78, "interface_energy_J_per_m2": 3.48, "interface_energy_with_no_reservoir_J_per_m2": 4.27, "values_are": "means over the cells", "cells_without_a_result": 0, "barrier_standard_error_eV": 0.27, "barrier_standard_error_is": "from the 0.27 eV by which such a contact's cells usually scatter", "chemical_potentials_against_the_elements_eV": {"B": -1.32, "N": -1.32, "Hf": -1.29, "Ni": -0.65, "Si": -0.65}, "cells": [{"contact_face": "(001)", "contact_strains_percent": [-2.9, -2.9], "area_angstrom2": 26.1, "formula": "B40Hf4N40Ni12Si12", "electron_barrier_eV": 2.8, "hole_barrier_eV": 2.99, "interface_energy_J_per_m2": 3.48, "k_mesh": [6, 6, 1], "largest_force_eV_per_angstrom": 0.256, "relaxation_settled": true, "thickest_mixed_layer_angstrom": 0.0, "contact_atoms": 28, "contact_atoms_over_3.6_angstrom_from_the_semiconductors": 12, "structure_from_the_learned_potential": {"lattice_angstrom": [[5.11, 0.0, 0.0], [0.0, 5.11, 0.0], [1.281, 1.269, 31.735]], "species": ["Si", "Si", "Ni", "Ni", "Ni", "Ni", "Si", "Si", "B", "B", "N", "N", "N", "N", "B", "B", "B", "B", "N", "N", "N", "N", "B", "B", "B", "B", "N", "N", "N", "N", "B", "B", "B", "B", "N", "N", "N", "N", "B", "B", "B", "B", "N", "N", "N", "N", "B", "B", "B", "B", "N", "N", "N", "N", "B", "B", "B", "B", "N", "N", "N", "N", "B", "B", "B", "B", "N", "N", "N", "N", "B", "B", "B", "B", "N", "N", "N", "N", "B", "B", "B", "B", "N", "N", "N", "N", "B", "B", "Si", "Si", "Ni", "Ni", "Ni", "Ni", "Si", "Si", "Hf", "Hf", "Si", "Si", "Ni", "Ni", "Ni", "Ni", "Si", "Si", "Hf", "Hf"], "cartesian_positions_angstrom": [[1.278, 2.716, -12.232], [3.835, 4.962, -12.233], [0.003, 1.283, -11.078], [2.558, 1.286, -11.079], [2.556, 3.838, -10.67], [0.0, 3.837, -10.669], [1.281, 1.266, -9.318], [3.835, 1.292, -9.319], [1.276, 3.835, -9.032], [3.831, 3.833, -9.034], [1.277, 2.603, -8.114], [3.829, 5.063, -8.111], [3.835, 2.608, -8.108], [1.28, 5.059, -8.103], [0.004, 2.567, -7.2], [2.556, 2.568, -7.2], [-0.001, 5.094, -7.203], [2.557, 5.094, -7.195], [2.554, 1.275, -6.321], [-0.002, 1.272, -6.323], [0.0, 3.832, -6.299], [2.554, 3.83, -6.296], [3.831, 1.273, -5.406], [1.278, 1.274, -5.408], [3.832, 3.831, -5.395], [1.279, 3.831, -5.395], [3.83, 5.109, -4.508], [1.278, -0.001, -4.509], [3.832, 2.549, -4.515], [1.275, 2.549, -4.514], [2.555, 2.555, -3.609], [2.555, 0.001, -3.6], [5.109, 2.556, -3.605], [5.11, 0.0, -3.601], [2.555, 3.832, -2.71], [2.555, 1.278, -2.71], [5.11, 3.832, -2.71], [5.11, 1.278, -2.71], [3.832, 1.278, -1.807], [3.832, 3.832, -1.807], [1.278, 1.278, -1.807], [1.278, 3.832, -1.807], [3.832, 2.555, -0.903], [3.832, 5.11, -0.903], [1.278, 2.555, -0.903], [1.278, 5.11, -0.903], [0.0, 0.0, 0.0], [0.0, 2.555, 0.0], [2.555, 0.0, 0.0], [2.555, 2.555, 0.0], [0.0, 1.278, 0.903], [0.0, 3.832, 0.903], [2.555, 1.278, 0.903], [2.555, 3.832, 0.903], [1.278, 3.832, 1.807], [1.278, 1.278, 1.807], [3.832, 3.832, 1.807], [3.832, 1.278, 1.807], [1.278, 5.11, 2.71], [1.278, 2.555, 2.71], [3.832, 5.11, 2.71], [3.832, 2.555, 2.71], [2.555, 2.556, 3.605], [2.555, 0.002, 3.612], [0.001, 2.558, 3.603], [0.001, 0.001, 3.604], [0.003, 3.835, 4.514], [2.552, 1.281, 4.515], [2.551, 3.831, 4.514], [0.0, 1.278, 4.51], [3.832, 1.28, 5.398], [3.832, 3.833, 5.399], [1.276, 1.285, 5.408], [1.278, 3.837, 5.409], [3.835, 5.113, 6.302], [3.835, 2.554, 6.305], [1.28, 0.006, 6.32], [1.277, 2.559, 6.325], [2.569, 2.556, 7.205], [2.569, 5.119, 7.206], [5.099, 2.562, 7.206], [5.102, 5.117, 7.203], [2.61, 3.835, 8.117], [5.063, 1.284, 8.118], [5.071, 3.84, 8.122], [2.603, 1.284, 8.124], [3.84, 3.835, 9.045], [3.835, 1.28, 9.044], [1.298, 3.837, 9.332], [1.272, 1.282, 9.331], [3.839, 5.109, 10.682], [3.837, 2.554, 10.681], [1.283, 2.555, 11.089], [1.284, 5.109, 11.091], [2.713, 1.278, 12.245], [4.962, 3.831, 12.246], [5.183, 1.275, 13.424], [2.493, 3.833, 13.422], [5.087, 3.825, 14.548], [2.59, 1.282, 14.548], [1.284, 5.108, 15.855], [3.839, 2.553, 15.892], [3.84, 5.108, 15.874], [1.285, 2.554, 15.876], [5.123, 1.247, 17.2], [2.556, 3.86, 17.2], [5.114, 3.764, 18.325], [2.562, 1.344, 18.324]]}, "structure_relaxed_in_r2scan": {"lattice_angstrom": [[5.11, 0.0, 0.0], [0.0, 5.11, 0.0], [1.285, 1.275, 31.825]], "species": ["Si", "Si", "Ni", "Ni", "Ni", "Ni", "Si", "Si", "B", "B", "N", "N", "N", "N", "B", "B", "B", "B", "N", "N", "N", "N", "B", "B", "B", "B", "N", "N", "N", "N", "B", "B", "B", "B", "N", "N", "N", "N", "B", "B", "B", "B", "N", "N", "N", "N", "B", "B", "B", "B", "N", "N", "N", "N", "B", "B", "B", "B", "N", "N", "N", "N", "B", "B", "B", "B", "N", "N", "N", "N", "B", "B", "B", "B", "N", "N", "N", "N", "B", "B", "B", "B", "N", "N", "N", "N", "B", "B", "Si", "Si", "Ni", "Ni", "Ni", "Ni", "Si", "Si", "Hf", "Hf", "Si", "Si", "Ni", "Ni", "Ni", "Ni", "Si", "Si", "Hf", "Hf"], "cartesian_positions_angstrom": [[1.275, 2.681, -12.271], [3.836, 4.991, -12.271], [0.001, 1.281, -11.094], [2.556, 1.282, -11.094], [2.555, 3.836, -10.714], [0.0, 3.835, -10.713], [1.277, 1.256, -9.331], [3.835, 1.3, -9.331], [1.275, 3.832, -9.045], [3.835, 3.836, -9.046], [1.278, 2.598, -8.123], [3.834, 5.069, -8.12], [3.834, 2.608, -8.115], [1.277, 5.059, -8.111], [0.002, 2.568, -7.217], [2.555, 2.57, -7.217], [-0.001, 5.093, -7.214], [2.557, 5.094, -7.217], [2.556, 1.275, -6.331], [0.0, 1.276, -6.328], [0.002, 3.83, -6.303], [2.554, 3.833, -6.304], [3.832, 1.274, -5.423], [1.28, 1.277, -5.423], [3.831, 3.832, -5.409], [1.279, 3.829, -5.409], [3.83, 5.111, -4.513], [1.275, -0.0, -4.515], [3.83, 2.551, -4.515], [1.275, 2.551, -4.512], [2.553, 2.554, -3.612], [2.554, 0.001, -3.613], [5.107, 2.554, -3.612], [5.107, 0.002, -3.612], [2.555, 3.832, -2.71], [2.555, 1.278, -2.71], [5.11, 3.832, -2.71], [5.11, 1.278, -2.71], [3.832, 1.278, -1.807], [3.832, 3.832, -1.807], [1.278, 1.278, -1.807], [1.278, 3.832, -1.807], [3.832, 2.555, -0.903], [3.832, 5.11, -0.903], [1.278, 2.555, -0.903], [1.278, 5.11, -0.903], [0.0, 0.0, 0.0], [0.0, 2.555, 0.0], [2.555, 0.0, 0.0], [2.555, 2.555, 0.0], [0.0, 1.278, 0.903], [0.0, 3.832, 0.903], [2.555, 1.278, 0.903], [2.555, 3.832, 0.903], [1.278, 3.832, 1.807], [1.278, 1.278, 1.807], [3.832, 3.832, 1.807], [3.832, 1.278, 1.807], [1.278, 5.11, 2.71], [1.278, 2.555, 2.71], [3.832, 5.11, 2.71], [3.832, 2.555, 2.71], [2.554, 2.554, 3.613], [2.553, 0.004, 3.615], [0.002, 2.558, 3.614], [0.002, -0.002, 3.615], [0.002, 3.833, 4.517], [2.557, 1.281, 4.517], [2.55, 3.833, 4.511], [0.004, 1.279, 4.512], [3.837, 1.276, 5.411], [3.83, 3.835, 5.409], [1.28, 1.273, 5.423], [1.277, 3.837, 5.422], [3.834, 5.111, 6.311], [3.833, 2.555, 6.304], [1.278, -0.001, 6.335], [1.279, 2.557, 6.326], [2.57, 2.552, 7.214], [2.57, 5.11, 7.22], [5.098, 2.554, 7.211], [5.097, 5.109, 7.22], [2.607, 3.829, 8.116], [5.063, 1.28, 8.116], [5.069, 3.828, 8.121], [2.598, 1.278, 8.124], [3.836, 3.829, 9.047], [3.833, 1.28, 9.047], [1.3, 3.83, 9.333], [1.259, 1.279, 9.334], [3.838, 5.11, 10.714], [3.838, 2.555, 10.713], [1.284, 2.555, 11.095], [1.284, 5.11, 11.096], [2.684, 1.28, 12.271], [4.994, 3.83, 12.271], [5.154, 1.275, 13.428], [2.525, 3.835, 13.428], [5.091, 3.822, 14.578], [2.589, 1.289, 14.578], [1.285, 5.11, 15.874], [3.84, 2.556, 15.946], [3.84, 5.111, 15.911], [1.285, 2.556, 15.91], [5.129, 1.252, 17.244], [2.552, 3.859, 17.244], [5.116, 3.796, 18.394], [2.566, 1.314, 18.394]]}}], "notes_on_the_results": {"notes": ["the search could add or remove atoms at the chemical potentials given, as if from a reservoir, and the interface energy includes what that gained; had the two crystals been their only source, with pure elements left over, the same cells would give 4.27 J/m², or less if those elements reacted in turn"]}, "run_times": ["structure search with the learned potential PET-MAD, 4 runs (97 to 146 atoms): 468 to 1,149 s each on 16 vCPUs (AMD EPYC, Intel Xeon).", "r²SCAN relaxation in our DFT code (108 atoms): 188 s on 16 vCPUs (Intel Xeon).", "r²SCAN single point in our DFT code (108 atoms): 562 s on 16 vCPUs (Intel Xeon)."]}